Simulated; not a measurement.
{"formula": "ScPd", "space_group": "Pm-3m", "property": "relaxed structure and ground state", "method": {"name": "B3LYP", "program": "dft", "in_general": "The crystal is relaxed with density functional theory in a plane-wave PAW code, using B3LYP, a hybrid functional that was fitted to molecules, with a fifth of exact exchange, with spin. DFT starts from a learned potential's guess (PET-MAD or PET-OMat) where that lies near the starting structure, and from the starting structure too where the guess goes far. A few collinear magnetic orders are tried wherever a moment survives, and the relaxation keeps the starting symmetry unless such an order lowers it. All this is at 0 K, for perfectly ordered crystals, without zero-point energy, spin–orbit coupling, a Hubbard U or long-range dispersion forces. Here r²SCAN relaxes each crystal first and searches its magnetic orders. B3LYP then relaxes it again on a coarser k-mesh, and its energy is corrected to the usual mesh by the change that r²SCAN shows between the two. In HSE06, where we tested it, that leaves an error of about 2 meV per atom in an insulator, and up to 20 in a metal. Where both functionals give a crystal no moments and a gap of over 0.15 eV, and r²SCAN shows that the coarser mesh displaces its structure, that is corrected in the same way."}, "notes": ["B3LYP began from r²SCAN's result, and ran on a coarser k-mesh. Its energy is corrected to the usual mesh by the change that r²SCAN shows between the two, which in a metal leaves it uncertain by 5 to 20 meV per atom."], "structure": {"cell": {"a": 3.333}, "sites": [["Sc", "1a", 0, 0, 0], ["Pd", "1b", 0.5, 0.5, 0.5]], "relaxed_in": "B3LYP", "starting_structure": "a measured one from the Crystallography Open Database", "before_relaxation": {"space_group": "Pm-3m", "cell": {"a": 3.283}, "sites": [["Sc", "1a", 0, 0, 0], ["Pd", "1b", 0.5, 0.5, 0.5]]}}, "values": {"volume_Å3_per_atom": 18.51, "density_g_per_cm3": 6.79, "formation_energy_eV_per_atom": -1.065, "band_gap_eV": 0.0, "magnetic_order": "none"}, "measured": ["Measured at an unlisted temperature: a = 3.283 Å (Transactions of the Metallurgical Society of AIME 224, 1082, 1962; COD 1523179). The relaxed volume is 4.6% larger."], "notes_on_the_results": {"notes": ["Relaxed ScPd: space group Pm-3m, 2 atoms in the primitive cell, 18.51 Å³ per atom, 6.79 g/cm³", "Neighbours: Sc has 8 Pd at 2.89 Å and 6 Sc at 3.33 Å. Pd has 8 Sc at 2.89 Å and 6 Pd at 3.33 Å.", "Formation energy: −1.065 eV per atom, from hcp Sc (space group P6_3/mmc, ferromagnetic in the lowest state that our search found in B3LYP, unlike the real metal) and fcc Pd (space group Fm-3m, ferromagnetic in the lowest state that our search found in B3LYP, unlike the real metal).", "Magnetism: no moments. No lower state with moments came from a search in r²SCAN, or from a start with high spins in B3LYP.", "r²SCAN had relaxed the crystal to 17.87 Å³ per atom.", "Band gap (B3LYP): none, so it is a metal."]}, "run_times": {"this_calculation": ["r²SCAN single point, 11 runs: from 1 s (2 atoms, 1,372 k-points) to 15 s (4 atoms, 1,024 k-points, spin-polarised, light settings) on 4 vCPUs (AMD EPYC), summing to 49 s.", "r²SCAN relaxation, 2 runs (2 atoms): 5 s (2,916 k-points, 2 steps) and 15 s (5,488 k-points, 4 steps) on 4 vCPUs (AMD EPYC).", "B3LYP single point, 3 runs (2 atoms, 1,372 k-points): from 20 s to 39 s (spin-polarised) on 16 vCPUs (AMD EPYC), summing to 93 s.", "B3LYP relaxation (2 atoms, 1,372 k-points, 5 steps): 85 s on 16 vCPUs (AMD EPYC).", "Together these used 52 vCPU-minutes."]}}